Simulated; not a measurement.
{"formula": "ZnPaMo2O8", "space_group": "I-4", "property": "orbital make-up of the electronic states", "method": {"name": "r²SCAN+U (U = 2.7 eV on Mo), with Löwdin's projections of the states", "program": "our DFT code", "known_error": "In our tests on eleven compounds of Cr to Ni, VASP's U, which acts on other orbitals than our DFT code's, gave the d states 1 to 9 points more of the valence edge, in one made the lowest empty state another band's, and moved the d states' centre up by up to 0.4 eV and the anion's p down by up to 0.6 in the five where those were compared, while another choice of orbitals often changes a share by 10 to 60% of itself."}, "notes": ["Our DFT code projects the states on free atoms' orbitals, made orthogonal by Löwdin's method, and our own script averages over energy, so counts and shares are approximate.", "A shell's centre is the mean energy of the middle 80% of its filled states, over all its element's atoms, and its marks are the means around their 10% and 90% points. Its count includes its share of the bonds, so a formally empty shell has one too.", "What a shell has below the lowest energy that is counted, as in the 2s bands of N, O and F, is left out, so its count can be short.", "In our tests against measurement (in arXiv:1505.05245 and arXiv:2007.11150), r²SCAN put the d states of Zn and Cd 1.6 to 3.2 eV too high.", "Energies are from the valence-band top, and states are counted down to −12 eV, or −17 for Zn 3d. A shell may have gaps between its marks, so its centre is a mean and needn't be a level. Weight in a distant band can pull a mark far out, and the centre too.", "The U lowers the filled states of the shell that it acts on and raises the empty ones, so these figures depend on its size.", "In reality the 5f states of Pa are much changed by spin–orbit coupling and by correlation, which are left out, so their figures are only a rough guide.", "The shares of the highest filled and the lowest empty state are means over any states that are degenerate with them. Those within 0.3 eV can differ, since a flatter band nearby can outweigh that state.", "The rest of the states lies in shells that aren't named, such as most elements' outer s, or in no orbital, as between the atoms. Most metals' empty p shells aren't projected on, so their neighbours' counts and shares take in part of that weight.", "The d shell of Pa is wide enough to take in part of the neighbours' states, so its weight in the filled states can be too high.", "The remaining notes are on the crystal's structure and ground state.", "Few compounds of Pa have been made, so a missing competing phase is likelier than usual.", "The gap in r²SCAN+U may be too narrow, but a U on Mo or W can also open a gap in a crystal that is really a metal.", "r²SCAN+U can choose the wrong magnetic order, or give one to a crystal that really has none."], "caution": "The crystal's structure or ground state is in some doubt; see the notes after the results.", "values": {"filled_shells": {"Zn 3d": {"electrons_per_atom": 10.0, "centre_eV": -5.81, "lower_mark_eV": -6.7, "upper_mark_eV": -4.1}, "Pa 6d": {"electrons_per_atom": 1.5, "centre_eV": -5.41, "lower_mark_eV": -7.0, "upper_mark_eV": -2.8}, "Pa 5f": {"electrons_per_atom": 1.5, "centre_eV": -3.63, "lower_mark_eV": -5.8, "upper_mark_eV": -1.3}, "Mo 4d": {"electrons_per_atom": 3.6, "centre_eV": -4.5, "lower_mark_eV": -6.9, "upper_mark_eV": -0.5}, "O 2p": {"electrons_per_atom": 4.8, "centre_eV": -4.17, "lower_mark_eV": -6.6, "upper_mark_eV": -2.1}}, "shares_within_0.3_eV_of_the_valence_band_top_percent": {"O 2p": 46, "Mo 4d": 44, "Pa 5f": 4, "Zn 3d": 1, "Pa 6d": 1, "the rest": 4}, "shares_within_0.3_eV_of_the_conduction_band_bottom_percent": {"Mo 4d": 56, "O 2p": 24, "Pa 5f": 14, "Pa 6d": 1, "the rest": 4}, "shares_of_the_highest_filled_state_percent": {"O 2p": 56, "Mo 4d": 37, "Pa 5f": 5, "the rest": 2}, "shares_of_the_lowest_empty_state_percent": {"Mo 4d": 55, "Pa 5f": 22, "O 2p": 20, "Pa 6d": 1, "the rest": 2}, "other_spins_edge_below_the_valence_band_top_eV": 1.7, "other_spins_edge_above_the_conduction_band_bottom_eV": 0.63, "top_and_bottom_have_opposite_spins": false}, "structure": {"cell": {"a": 5.087, "c": 10.495}, "sites": [["Zn", "2a", 0, 0, 0], ["Pa", "2c", 0, 0.5, 0.25], ["Mo", "2b", 0, 0, 0.5], ["Mo", "2d", 0, 0.5, 0.75], ["O", "8g", 0.2082, 0.2427, 0.8474], ["O", "8g", 0.2128, 0.7641, 0.4072]], "relaxed_in": "r²SCAN+U (U = 2.7 eV on Mo)", "starting_structure": "a calculated one from the Alexandria database"}, "ground_state": {"method": "r²SCAN+U", "program": "our DFT code", "energy_above_hull_meV_per_atom": 136, "magnetic_order": "ferromagnetic"}, "notes_on_the_results": {"notes": ["The remaining notes are on the crystal's structure and ground state.", "The electrons with a U may settle in several states, and this is the lowest that a search found in this cell."]}, "run_times": {"this_property": ["Our DFT code, r²SCAN+U single point with density of states (12 atoms, 7×7×7 k-mesh, 12×12×12 k-mesh for the density of states, spin-polarised): 96 s on 16 vCPUs (Intel Xeon)."]}}